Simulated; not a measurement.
{"formula": "GaNbO4", "space_group": "I-4", "property": "orbital make-up of the electronic states", "method": {"name": "r²SCAN+rVV10, with Löwdin's projections of the states", "program": "our DFT code", "known_error": "In our tests on 61 crystals, our DFT code and VASP agreed within 0.05 eV on a centre and 1 point on a share nine times in ten, but another choice of orbitals often changes a share by 10 to 60% of itself, and typically moves a centre by 0.1 eV, or by 0.3 for an early metal's d and 0.7 for a metal's p."}, "notes": ["Our DFT code projects the states on free atoms' orbitals, made orthogonal by Löwdin's method, and our own script averages over energy, so counts and shares are approximate.", "A shell's centre is the mean energy of the middle 80% of its filled states, over all its element's atoms, and its marks are the means around their 10% and 90% points. Its count includes its share of the bonds, so a formally empty shell has one too.", "What a shell has below the lowest energy that is counted, as in the 2s bands of N, O and F, is left out, so its count can be short.", "Energies are from the valence-band top, and states are counted down to −12 eV, or −17 for Ga 4s. A shell may have gaps between its marks, so its centre is a mean and needn't be a level. Weight in a distant band can pull a mark far out, and the centre too.", "The shares of the highest filled and the lowest empty state are means over any states that are degenerate with them. Those within 0.3 eV can differ, since a flatter band nearby can outweigh that state.", "The rest of the states lies in shells that aren't named, such as most elements' outer s, or in no orbital, as between the atoms. At the lowest empty state it is so large that the named shells are a poor description. Most metals' empty p shells aren't projected on, so their neighbours' counts and shares take in part of that weight.", "The remaining notes are on the crystal's structure and ground state.", "In a wide-gap oxide of Ti, V, Nb, Ta, Mo or W, the gap in r²SCAN+rVV10 is typically 0 to 15% below the measured edge of absorption, by our tests."], "caution": "The crystal's structure or ground state is in some doubt; see the notes after the results.", "structure": {"cell": {"a": 5.783, "c": 8.394}, "sites": [["Ga", "2a", 0, 0, 0], ["Nb", "2c", 0, 0.5, 0.25], ["O", "8g", 0.0657, 0.2484, 0.1245]], "relaxed_in": "r²SCAN+rVV10", "starting_structure": "a calculated one from the Alexandria database"}, "values": {"filled_shells": {"Ga 4s": {"electrons_per_atom": 0.4, "centre_eV": -5.21, "lower_mark_eV": -10.2, "upper_mark_eV": -5.0}, "Ga 4p": {"electrons_per_atom": 0.7, "centre_eV": -2.93, "lower_mark_eV": -4.8, "upper_mark_eV": -0.9}, "Nb 4d": {"electrons_per_atom": 2.6, "centre_eV": -2.6, "lower_mark_eV": -4.4, "upper_mark_eV": -1.5}, "O 2p": {"electrons_per_atom": 4.9, "centre_eV": -1.47, "lower_mark_eV": -3.9, "upper_mark_eV": -0.2}}, "shares_within_0.3_eV_of_the_valence_band_top_percent": {"O 2p": 98, "the rest": 2}, "shares_within_0.3_eV_of_the_conduction_band_bottom_percent": {"Nb 4d": 57, "O 2p": 17, "Ga 4s": 6, "Ga 4p": 5, "the rest": 16}, "shares_of_the_highest_filled_state_percent": {"O 2p": 99, "the rest": 1}, "shares_of_the_lowest_empty_state_percent": {"Ga 4s": 9, "O 2p": 1, "the rest": 90}}, "ground_state": {"method": "r²SCAN+rVV10", "program": "our DFT code", "energy_above_hull_meV_per_atom": 209, "magnetic_order": "none"}, "notes_on_the_results": {"notes": ["The remaining notes are on the crystal's structure and ground state.", "The crystal lies 209 meV per atom above another structure of this formula, one built by analogy with a form of InNbO₄, in space group P2/c.", "Another structure of this formula, one from the Materials Project in space group C2/m, lies 188 meV per atom below the crystal."]}, "run_times": {"this_property": ["Our DFT code, r²SCAN+rVV10 single point with density of states (6 atoms, 6×6×6 k-mesh, 13×13×13 k-mesh for the density of states): 17 s on 16 vCPUs (AMD EPYC)."]}}